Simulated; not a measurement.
{"formula": "KBeScTe3", "space_group": "Cmcm", "property": "spin–orbit splittings at the band edges", "method": {"name": "r²SCAN with spin–orbit coupling", "program": "dft", "known_error": "In our tests on 11 semiconductors with no atom heavier than tellurium, r²SCAN's split-off energies were typically 5% under the measured ones (in Carrier and Wei, arXiv:cond-mat/0403409), while its gaps are usually too narrow, and its spin splittings have had only one test against measurement (Sakano et al., arXiv:1205.3005)."}, "notes": ["The bands, and so the gap, were made self-consistent with spin–orbit coupling, with no atom moved.", "The crystal has an inversion, which with time reversal keeps every level twofold, so no band's spins are split.", "Coordinates of k are in the reciprocal axes of the conventional cell.", "The remaining notes are on the crystal's structure and ground state.", "Without spin–orbit coupling, a narrow gap in r²SCAN+rVV10 of a compound of Sb, Te, Hg or Tl can be too wide as well as too narrow.", "With spin–orbit coupling a gap in r²SCAN+rVV10 is usually too narrow, so it needn't be nearer the real one than the gap without."], "values": {"r²SCAN_gap_without_the_coupling_eV": 1.14, "r²SCAN_gap_with_the_coupling_eV": 0.94, "valence_top_at": "Γ", "conduction_bottom_at": "zone-boundary point k = (0, 1, 0)", "valence_spin_splitting_meV": 0, "valence_spin_splitting_coefficient_α_eV_Å": 0, "conduction_spin_splitting_meV": 0, "conduction_spin_splitting_coefficient_α_eV_Å": 0}, "structure": {"cell": {"a": 4.128, "b": 15.39, "c": 11.056}, "sites": [["K", "4c", 0, 0.2538, 0.25], ["Be", "4c", 0, 0.5367, 0.25], ["Sc", "4a", 0, 0, 0], ["Te", "4c", 0, 0.9381, 0.25], ["Te", "8f", 0, 0.3749, 0.565]], "relaxed_in": "r²SCAN+rVV10", "starting_structure": "a calculated one from the Open Quantum Materials Database"}, "ground_state": {"method": "r²SCAN+rVV10", "program": "dft", "energy_above_hull_meV_per_atom": 23, "magnetic_order": "none"}, "notes_on_the_results": {"notes": ["Without the coupling, neither edge is a threefold level that lies clear of the other bands, so no split-off energy is given."]}, "run_times": {"this_property": ["r²SCAN single point, 2 runs (12 atoms): 7 s (24 k-points) and 15 s (120 k-points) on 4 vCPUs (Intel Xeon).", "r²SCAN single point with band energies (12 atoms, 24 k-points, bands at 52 k-points): 7 s on 16 vCPUs (Intel Xeon).", "r²SCAN single point with band energies (12 atoms, 24 k-points, bands at 9 k-points): 9 s on 4 vCPUs (Intel Xeon).", "r²SCAN+SOC single point with band energies (12 atoms, 24 k-points, with a search for the band edges over many further k-points): 13 s on 16 vCPUs (Intel Xeon).", "Together these used 7.4 vCPU-minutes."]}}